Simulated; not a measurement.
{"formula": "Au2InGa", "space_group": "P2_1/m", "property": "Mössbauer parameters", "of": {"nucleus": "197Au"}, "method": {"name": "r²SCAN", "program": "dft", "known_error": "Those of linear gold(I) were 11 to 38% too small, and those of square-planar gold(III) up to 1.9 mm/s off, most of all where the measured one is near zero."}, "notes": ["Spin–orbit coupling is left out, which can move the gradients at and beside Au and In. In our tests it moved some heavy elements' by next to nothing, and Bi's in Bi₂Se₃ by over half.", "Where the asymmetry is near 1, the signs and Vzz's axis say little.", "The line was fitted to shifts from −1.47 to +2.45 mm/s, so one outside that range may be further off."], "values": {"sites": {"Au1": {"isomer_shift_mm_per_s": null, "quadrupole_splitting_mm_per_s": 0.88, "Vzz_1e21_V_per_m2": 7.39, "asymmetry": 0.88, "Vzz_axis": "along c"}, "Au2": {"isomer_shift_mm_per_s": null, "quadrupole_splitting_mm_per_s": 0.58, "Vzz_1e21_V_per_m2": 5.05, "asymmetry": 0.76, "Vzz_axis": "at 51° to its shortest bond (to Ga)"}}}, "structure": {"cell": {"a": 5.767, "b": 3.894, "c": 7.407, "beta": 109.3}, "sites": [["Au", "2e", 0.186, 0.25, 0.0093], ["Au", "2e", 0.197, 0.25, 0.5809], ["In", "2e", 0.7199, 0.25, 0.6775], ["Ga", "2e", 0.6594, 0.25, 0.1669]], "relaxed_in": "r²SCAN", "starting_structure": "a calculated one from the Alexandria database"}, "ground_state": {"method": "r²SCAN", "program": "dft", "energy_above_hull_meV_per_atom": 18, "magnetic_order": "none"}, "notes_on_the_results": {"notes": ["The parameters are for atoms at rest. Velocities are for the γ ray of 77.3 keV. The splitting has the sign of eQVzz, for the ground level's tabulated quadrupole moment Q of +547 mb (Stone, IAEA, INDC(NDS)-0833, 2021). A site's number counts its element's sites in the structure's order.", "At Au1 the isomer shift comes out as +3.66 mm/s.", "At Au2 the isomer shift comes out as +3.66 mm/s.", "By Löwdin's projections in the DFT code, Au1's d orbitals hold 9.61 electrons, and dxy + dx²−y² − (dxz + dyz)/2 − dz² is −0.02, with z along the axis of Vzz; Au2's d orbitals hold 9.62 electrons, and dxy + dx²−y² − (dxz + dyz)/2 − dz² is 0.00, with z along the axis of Vzz. These counts move charge from anions to cations, so they compare only between sites with like neighbours, and to about 0.03 electron. A positive imbalance makes Vzz more positive, but uneven p orbitals, which aren't counted, often outweigh it.", "The isomer shift is against a source in Pt, from the density at the nucleus by a straight line that is fitted to the measured shifts of 12 sites. It misses those by nearly a fifth of their range, so the shift isn't given as a value."]}, "run_times": {"this_property": ["r²SCAN single point with electric field gradients (8 atoms, 2,464 k-points): 36 s on 16 vCPUs (Intel Xeon).", "r²SCAN single point with electric field gradients on a coarser k-mesh as a check (8 atoms, 1,188 k-points): 70 s on 4 vCPUs (Intel Xeon).", "r²SCAN single point (8 atoms, 560 k-points): 14 s on 16 vCPUs (AMD EPYC).", "Together these used 18 vCPU-minutes."]}}